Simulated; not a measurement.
{"formula": "NaSc3(H2PO3)6(HPO3)2", "space_group": "P-1", "property": "effective masses", "method": {"name": "r²SCAN without spin–orbit coupling or phonons, as the bare bands' conductivity masses, averaged over each edge's carriers at 300 K", "program": "The DFT code and BoltzTraP2 26.3.1"}, "notes": ["A carrier's mass is the harmonic mean over directions.", "The distance to the next band is the least at one k-point, among the states within 0.1 eV of the edge.", "A density-of-states mass gives the effective density of states at 300 K, and can lie under the conductivity mass where a band isn't parabolic.", "Values are capped at 50 mₑ. A heavier mass is only rough, and the interpolation's noise can make it far too light.", "Coordinates of k are in the reciprocal axes of the conventional cell.", "The remaining notes are on the crystal's structure and ground state.", "The gap in r²SCAN is typically 20 to 30% too narrow, by our tests."], "caution": "Some of these results are doubtful; see the notes after them.", "values": {"electron_mass_mₑ": 38, "electron_masses_by_direction_mₑ": {"at 9° from [111]": 23, "at 4° from [1−11]": "over 50", "at 21° from [10−1]": "over 50"}, "electron_density_of_states_mass_mₑ": 19, "effective_density_of_conduction_states_at_300_K_per_cm3": 2e+21, "conduction_bottom_at": "Γ", "distance_to_the_next_conduction_band_eV": 0.0, "hole_mass_mₑ": 30, "hole_masses_by_direction_mₑ": {"along [101]": 12, "at 2° from the normal to the ac plane": "over 50", "at 16° from [10−1]": "over 50"}, "hole_density_of_states_mass_mₑ": 16, "effective_density_of_valence_states_at_300_K_per_cm3": 1.7e+21, "valence_top_at": "near k = (0.14, 0.2, −0.26)", "distance_to_the_next_valence_band_eV": 0.03}, "structure": {"cell": {"a": 7.393, "b": 9.638, "c": 9.579, "alpha": 115.37, "beta": 100.85, "gamma": 101.48}, "sites": [["Na", "1a", 0, 0, 0], ["Sc", "1g", 0, 0.5, 0.5], ["Sc", "2i", 0.4956, 0.7638, 0.2209], ["H", "2i", 0.0318, 0.4435, 0.8795], ["H", "2i", 0.0533, 0.9244, 0.3976], ["H", "2i", 0.1433, 0.2018, 0.3391], ["H", "2i", 0.2387, 0.2881, -0.011], ["H", "2i", 0.2689, 0.7881, 0.9396], ["H", "2i", 0.4773, 0.4068, 0.3123], ["H", "2i", 0.5033, 0.8596, 0.8011], ["P", "2i", 0.2045, 0.4747, 0.8424], ["P", "2i", 0.215, 1.0047, 0.3749], ["P", "2i", 0.2989, 0.4205, 0.2503], ["P", "2i", 0.3192, 0.8775, 0.772], ["O", "2i", 0.1319, 0.0872, 0.2759], ["O", "2i", 0.1541, 0.4582, 0.6741], ["O", "2i", 0.1736, 0.4027, 0.3532], ["O", "2i", 0.1893, 0.7362, 0.6114], ["O", "2i", 0.2017, 0.2674, 0.0747], ["O", "2i", 0.2477, 0.8777, 0.918], ["O", "2i", 0.2875, 0.8795, 0.2636], ["O", "2i", 0.2979, 0.3501, 0.8541], ["O", "2i", 0.3307, 0.6488, 0.9702], ["O", "2i", 0.3328, 0.5715, 0.2355], ["O", "2i", 0.3369, 0.0425, 0.7882], ["O", "2i", 0.3563, 0.1347, 0.5355]], "relaxed_in": "r²SCAN", "starting_structure": "a calculated one from the Materials Project"}, "ground_state": {"method": "r²SCAN", "program": "dft", "energy_above_hull_meV_per_atom": 0, "magnetic_order": "none"}, "notes_on_the_results": {"notes": ["Electrons, whose edge lies at Γ: 22.8 mₑ at 9° from [111], 52 at 4° from [1−11] and 62 at 21° from [10−1], with a harmonic mean of 37.8. Their density-of-states mass, with all bands and valleys, is 18.8 mₑ. At the edge's own wavevector, the next band lies 0.07 eV higher. Among the states within 0.1 eV of the edge, that vertical distance falls to zero.", "The valence band comes within 0.02 eV of its top at Γ too.", "Holes, whose edge lies at a point near k = (0.14, 0.2, −0.26): 11.6 mₑ along [101], 110 at 2° from the normal to the ac plane and 330 at 16° from [10−1], with a harmonic mean of 30.4. Their band comes within 0.02 eV of that edge at Γ, where the gap counts as direct. Their density-of-states mass, with all bands and valleys, is 16.4 mₑ. At the edge's own wavevector, the next band lies 0.19 eV lower. Among the states within 0.1 eV of the edge, that vertical distance falls to about 0.03 eV.", "HSE06 puts the conduction bottom at zone-boundary point k = (0.5, −0.5, 0.5), so the electrons' masses may differ from these.", "HSE06 puts the valence top at zone-boundary point k = (0.5, −0.5, 0.5), so the holes' masses may differ from these.", "A check of the slopes at some points suggests that the interpolation makes the electrons about 9% too heavy."], "on_the_method": {"known_error": "We have no test on bands as narrow as its electrons' and holes', whose masses depend strongly on the functional, and whose real carriers often hop as small polarons."}}, "run_times": {"this_property": ["r²SCAN single point with band energies, 6 runs (50 atoms, 3×3×3 k-mesh): from 11 s (bands at 2 k-points) to 65 s (bands at 320 k-points) on 16 vCPUs (AMD EPYC), summing to 3.8 min.", "BoltzTraP2, band interpolation and Boltzmann transport (50 atoms, 15 bands, 365 irreducible k-points): 11 s on 4 vCPUs (AMD EPYC).", "Together these used 62 vCPU-minutes."]}}